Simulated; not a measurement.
{"series": "Capture at the levels of Li_i in α-quartz SiO₂", "what_changes": "the charge", "about": "These values are gathered from the members' own records, and the series may have further members that aren't given here. A pair of members is compared in the methods that have both. The methods disagree on it if two put it in opposite orders, each by more than any stated margin, and it's otherwise too close to tell if one is within that margin. Signs are counted likewise. A percentage is null where the mean size is within the margin. Agreement between methods doesn't show that they're right.", "quantities": [{"quantity": "the level above the valence band, in eV", "methods_and_checks": ["DFT, in supercells of 120 to 224 sites, with the screened hybrid HSE06, r²SCAN with 1/ε∞ of exact exchange (DD-r²SCAN), the middle-range hybrid HISS and plain r²SCAN. Each has its own band edges and its own curves, along the line between the two charges' minima. A small v is a vacancy. HSE06's levels passed their lab check, missing 55 measured ones, mostly in Si, Ge and GaN, by 0.13 eV on average (10% of the gap), while HISS's and r²SCAN's failed it. HSE06's differences within a host missed by 0.14 eV, nearly their own mean size, its only three in oxides were about 0.4 eV too shallow, and no gate oxide or silicon nitride was checked."], "members": [{"member": "(+1/0)", "note": "0 is never the stable charge. Its own record has further notes.", "HSE06": 7.45, "DD-r²SCAN": 9.26, "HISS": 8.34, "r²SCAN": 6.48}, {"member": "(0/-1)", "note": "0 is never the stable charge. Its own record has further notes.", "HSE06": 6.07, "DD-r²SCAN": 8.0, "HISS": 6.92, "r²SCAN": 5.26}], "agreement": {"margin": 0.03, "all methods": {"on_each_member's_sign": {"agree": 2, "disagree": 0}, "on_each_pair's_order": {"disagree": 0}}, "DD-r²SCAN against HSE06": {"on_each_member's_sign": {"agree": 2, "disagree": 0}, "on_each_pair's_order": {"disagree": 0}, "mean_difference": 1.87, "mean_absolute_difference_as_percent_of_the_mean_size": 27.7, "mean_absolute_difference_in_changes_between_members_as_percent_of_their_mean_size": 8.7}, "HISS against HSE06": {"on_each_member's_sign": {"agree": 2, "disagree": 0}, "on_each_pair's_order": {"disagree": 0}, "mean_difference": 0.87, "mean_absolute_difference_as_percent_of_the_mean_size": 12.9, "mean_absolute_difference_in_changes_between_members_as_percent_of_their_mean_size": 2.9}, "r²SCAN against HSE06": {"on_each_member's_sign": {"agree": 2, "disagree": 0}, "on_each_pair's_order": {"disagree": 0}, "mean_difference": -0.89, "mean_absolute_difference_as_percent_of_the_mean_size": 13.2, "mean_absolute_difference_in_changes_between_members_as_percent_of_their_mean_size": 11.6}}}, {"quantity": "the mean of the two charges' relaxation energies, in eV", "methods_and_checks": ["DFT, in supercells of 120 to 224 sites, with the screened hybrid HSE06, r²SCAN with 1/ε∞ of exact exchange (DD-r²SCAN), the middle-range hybrid HISS and plain r²SCAN. Each has its own band edges and its own curves, along the line between the two charges' minima. A small v is a vacancy. These missed their lab check: 20 in HSE06, mostly in GaN, were too large by 0.17 eV on average (53% of their mean), as an offset and not a factor, though changes within a host were good to 28%."], "members": [{"member": "(+1/0)", "note": "0 is never the stable charge. Its own record has further notes. HSE06's, DD-r²SCAN's, HISS's and r²SCAN's rest on an extended curve."}, {"member": "(0/-1)", "note": "0 is never the stable charge. Its own record has further notes. r²SCAN's rests on an extended curve.", "HSE06": 2.36, "DD-r²SCAN": 2.57, "HISS": 2.55, "r²SCAN": 2.2}]}, {"quantity": "the classical barrier to capturing an electron, in eV, where the level is in the gap and the curves give one under 2.5", "methods_and_checks": ["DFT, in supercells of 120 to 224 sites, with the screened hybrid HSE06, r²SCAN with 1/ε∞ of exact exchange (DD-r²SCAN), the middle-range hybrid HISS and plain r²SCAN. Each has its own band edges and its own curves, along the line between the two charges' minima. A small v is a vacancy. These missed their lab check: half of 16 in HSE06 were 0.12 to 2.3 eV where the measured activation energy is under 0.09, so a high one doesn't show that the real capture is slow."], "members": [{"member": "(+1/0)", "note": "0 is never the stable charge. Its own record has further notes. HSE06's, DD-r²SCAN's, HISS's and r²SCAN's rest on an extended curve."}, {"member": "(0/-1)", "note": "0 is never the stable charge. Its own record has further notes. r²SCAN's rests on an extended curve.", "DD-r²SCAN": 0.05}]}]}